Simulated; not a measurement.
{"formula": "Rh2Pt9Zn", "space_group": "P4/mmm", "property": "magnetic ordering temperature, exchange couplings and magnons", "method": {"name": "r²SCAN linear response, with a classical Monte Carlo", "program": "The DFT code and UppASD 6.0.2"}, "notes": ["The spins are turned slightly, with all the electrons free to relax, and the energy is mapped on E = −Σ J e·e over pairs of unit vectors, so a positive J favours parallel spins.", "The model leaves out anisotropy, which can hold a collinear order against a small gain.", "The Curie–Weiss temperature is much rougher than an ordering temperature, and can have the wrong sign where couplings compete.", "A coupling's neighbours are the number of such pairs that an atom of its first site has, on average.", "The values leave out spin–orbit coupling."], "caution": "Some of these results are doubtful; see the notes after them.", "values": {"neel_temperature_K": null, "mean_field_temperature_K": null, "curie_weiss_temperature_K": 75, "model_keeps_the_order": false, "magnon_bandwidth_meV": null, "mean_spins_with_what_they_induce_μB": {"Rh": 1.34}, "chief_couplings": [{"pair": "Rh–Rh", "distance_Å": 3.83, "neighbours": 1, "spins": "opposed", "J_meV": 1.77}, {"pair": "Rh–Rh", "distance_Å": 3.89, "neighbours": 4, "spins": "parallel", "J_meV": 3.14}, {"pair": "Rh–Rh", "distance_Å": 5.46, "neighbours": 4, "spins": "opposed", "J_meV": -4.31}, {"pair": "Rh–Rh", "distance_Å": 5.51, "neighbours": 4, "spins": "parallel", "J_meV": 0.51}, {"pair": "Rh–Rh", "distance_Å": 6.71, "neighbours": 4, "spins": "opposed", "J_meV": 0.87}, {"pair": "Rh–Rh", "distance_Å": 7.79, "neighbours": 4, "spins": "parallel", "J_meV": 0.83}, {"pair": "Rh–Rh", "distance_Å": 8.71, "neighbours": 8, "spins": "parallel", "J_meV": 0.69}, {"pair": "Rh–Rh", "distance_Å": 9.66, "neighbours": 4, "spins": "opposed", "J_meV": 0.1}]}, "structure": {"cell": {"a": 3.893, "c": 11.77}, "sites": [["Rh", "2g", 0, 0, 0.3373], ["Pt", "1c", 0.5, 0.5, 0], ["Pt", "2e", 0, 0.5, 0.5], ["Pt", "2h", 0.5, 0.5, 0.3298], ["Pt", "4i", 0, 0.5, 0.1648], ["Zn", "1a", 0, 0, 0]], "relaxed_in": "r²SCAN", "starting_structure": "a calculated one from the Alexandria database"}, "ground_state": {"method": "r²SCAN", "program": "dft", "energy_above_hull_meV_per_atom": 11, "magnetic_order": "antiferromagnetic", "kind_of_order_is_decided_in_this_method": false}, "notes_on_the_results": {"notes": ["In this calculation it is a metal.", "All of one atom's couplings add up to: Rh +30.0 meV. In such a sum each counts as positive where it favours this order. The model fades them out between 12 and 24 Å, and each sum is of the faded ones, though the chief couplings are given whole. In the model, parallel spins lie 5.3 meV per spin above this order, with the structure held.", "Cooled in UppASD, the model ends in another collinear order, 0.37 meV per spin below this order. That gain is 2.4% of the cooled state's energy. In that state the Rh–Rh pairs at 9.66 Å that are opposed in this order have a mean cosine of +1.00, and the Rh–Rh pairs at 17.03 Å that are parallel in this order have a mean cosine of −1.00.", "In a classical Monte Carlo (UppASD) the cooled state orders at 90 K, against 119 K in mean field. Since that state isn't the collinear order that was calculated, neither of its temperatures is given as a value.", "The response is on a k-mesh of 486 points, with a smearing of 0.1 eV.", "A metal's distant couplings converge slowly. In our test on 142 metals of up to 16 atoms, by the force theorem, a k-mesh 1.5 times as fine, with the couplings faded out by 36 Å, changed the mean-field temperature by a median 1%. It changed those stiffnesses and magnon speeds that we would give as values by a median 3%, and one in ten by over 14%, and it reversed the order's stability against small turns in 9 of the metals.", "The remaining notes are on the crystal's structure and ground state.", "The gap with spin–orbit coupling isn't given, since it didn't pass our checks.", "The magnetic order is undecided, since the lowest states are too close to rank with confidence. DFT often gives a metal weak moments that the real one lacks, so this one's may not be real."]}, "run_times": {"this_property": ["r²SCAN single point (12 atoms, 100 k-points, spin-polarised, light settings): 24 s on 4 vCPUs (Intel Xeon).", "r²SCAN single point with exchange couplings (12 atoms, 486 k-points, spin-polarised): 22 min on 16 vCPUs (Intel Xeon).", "UppASD, classical Heisenberg Monte Carlo temperature scan with the model's ground state (2 spins and 636 couplings per cell, supercells of some thousands of spins): 11 min on 2 vCPUs (AMD EPYC).", "Together these used 6.3 vCPU-hours."]}}